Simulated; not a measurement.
{"series": "on amorphous SiO₂ with 4.1 OH per nm²: first a precursor of Si binds at O–H and loses OMe as MeOH; and in this step the grafted group loses OMe as MeOH to another O–H", "what_changes": "the rest of the precursor", "about": "These values are gathered from the members' own records, and the series may have further members that aren't given here. A pair of members is compared in the methods that have both. The methods disagree on it if two put it in opposite orders, each by more than any stated margin, and it's otherwise too close to tell if one is within that margin. Signs are counted likewise. A percentage is null where the mean size is within the margin. Agreement between methods doesn't show that they're right.", "quantities": [{"quantity": "the barrier from the lowest earlier minimum on the surface to the saddle, in eV"}, {"quantity": "the largest rise on the whole way from the reactants to the products, any desorption included, in eV"}, {"quantity": "the reaction energy, in eV", "methods_and_checks": [{"for": ["Si(nPr)(OMe)₃"], "about": "Plane-wave PAW DFT on slabs in the DFT code, with no zero-point terms. A learned potential proposed the structures, r²SCAN+rVV10 converged them, and any other method is a single point on those. This sort of step missed our check against measurements. Against 4 measured apparent activation energies, of silanes with silica's OH and of water with Al–CH₃, with zero-point terms added, r²SCAN+rVV10 was off by 0.27 eV on average (31% of their mean size), and too low in 2. On the same structures the error was 0.26 eV (30%) in HSE06-D3(BJ), 0.28 eV (33%) in rev-vdW-DF2, 0.48 eV (56%) in RPBE. Of 5 differences over 0.3 eV between those cases, r²SCAN+rVV10 had the right sign in 3, and was off by 0.45 eV (55%) on average. One reference was measured in supercritical CO₂, and one is our slope through two measured rates. No barrier of a metal precursor, or on a nitride, was checked. As a rough test of energies, one molecule's ligand exchanges in r²SCAN+rVV10 released this share of a whole cycle's measured heat, which includes the film's condensation: 72% for Al₂O₃. RPBE has no dispersion term, so can put a state that dispersion binds, as it does a large adsorbed molecule, far too high. The methods' agreement is therefore also counted without it. A value “on a cluster” is a hybrid's on the slab, corrected to the named method on a cluster that is cut from it, and so isn't independent of that hybrid's."}, {"for": ["SiPh(OMe)₃"], "about": "Plane-wave PAW DFT on slabs in the DFT code, with no zero-point terms. A learned potential proposed the structures, r²SCAN+rVV10 converged them, and any other method is a single point on those. This sort of step missed our check against measurements. Against 4 measured apparent activation energies, of silanes with silica's OH and of water with Al–CH₃, with zero-point terms added, r²SCAN+rVV10 was off by 0.27 eV on average (31% of their mean size), and too low in 2. On the same structures the error was 0.26 eV (30%) in HSE06-D3(BJ), 0.28 eV (33%) in rev-vdW-DF2, 0.48 eV (56%) in RPBE. Of 5 differences over 0.3 eV between those cases, r²SCAN+rVV10 had the right sign in 3, and was off by 0.45 eV (55%) on average. One reference was measured in supercritical CO₂, and one is our slope through two measured rates. No barrier of a metal precursor, or on a nitride, was checked. As a rough test of energies, one molecule's ligand exchanges in r²SCAN+rVV10 released this share of a whole cycle's measured heat, which includes the film's condensation: 72% for Al₂O₃. RPBE has no dispersion term, so can put a state that dispersion binds, as it does a large adsorbed molecule, far too high. The methods' agreement is therefore also counted without it."}], "members": [{"member": "Si(nPr)(OMe)₃", "note": "Its first exchange was kept to paired silanols, and so may be at another site than that exchange's own record has. It lies at whichever site of one amorphous patch its own search chose, so a difference from another member can be that of their sites.", "r²SCAN+rVV10": 0.7, "CCSD(T) on a cluster": 0.67, "HSE06-D3(BJ)": 0.75, "rev-vdW-DF2": 0.7, "RPBE": 0.11, "ωB97M-V": 0.69}, {"member": "SiPh(OMe)₃", "note": "Its own record lists a doubt. Its step draws two distant sites together, and its energies may be far lower at a closer pair. Its first exchange was kept to paired silanols, and so may be at another site than that exchange's own record has. It lies at whichever site of one amorphous patch its own search chose, so a difference from another member can be that of their sites.", "r²SCAN+rVV10": 0.79, "HSE06-D3(BJ)": 0.88, "rev-vdW-DF2": 0.78, "RPBE": 0.03, "ωB97M-V": 0.8}], "agreement": {"margin": 0.03, "all methods but CCSD(T) on a cluster and RPBE": {"on_each_member's_sign": {"agree": 2, "disagree": 0}, "on_each_pair's_order": {"agree": 1, "disagree": 0}}, "all methods": {"on_each_member's_sign": {"agree": 1, "disagree": 0, "too_close_to_tell": 1}, "on_each_pair's_order": {"agree": 0, "disagree": 1}}, "HSE06-D3(BJ) against r²SCAN+rVV10": {"on_each_member's_sign": {"agree": 2, "disagree": 0}, "on_each_pair's_order": {"agree": 1, "disagree": 0}, "mean_difference": 0.07, "mean_absolute_difference_as_percent_of_the_mean_size": 9.4, "mean_absolute_difference_in_changes_between_members_as_percent_of_their_mean_size": 44.4}, "rev-vdW-DF2 against r²SCAN+rVV10": {"on_each_member's_sign": {"agree": 2, "disagree": 0}, "on_each_pair's_order": {"agree": 1, "disagree": 0}, "mean_difference": -0.005, "mean_absolute_difference_as_percent_of_the_mean_size": 0.7, "mean_absolute_difference_in_changes_between_members_as_percent_of_their_mean_size": 11.1}, "ωB97M-V against r²SCAN+rVV10": {"on_each_member's_sign": {"agree": 2, "disagree": 0}, "on_each_pair's_order": {"agree": 1, "disagree": 0}, "mean_difference": 0.0, "mean_absolute_difference_as_percent_of_the_mean_size": 1.3, "mean_absolute_difference_in_changes_between_members_as_percent_of_their_mean_size": 22.2}, "RPBE against r²SCAN+rVV10": {"on_each_member's_sign": {"agree": 1, "disagree": 0, "too_close_to_tell": 1}, "on_each_pair's_order": {"agree": 0, "disagree": 1}, "mean_difference": -0.675, "mean_absolute_difference_as_percent_of_the_mean_size": 90.6, "mean_absolute_difference_in_changes_between_members_as_percent_of_their_mean_size": 188.9}}}]}